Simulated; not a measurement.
{"formula": "SrNiF4", "space_group": "P2_1/c", "property": "relaxed structure and formation energy", "method": {"name": "r²SCAN+U (U = 2.4 eV on Ni)", "program": "dft", "known_error": "On oxides and halides with a U in our tests, it missed measured formation enthalpies by 0.03 eV per atom and volumes by 1% on average. Its competing phases and elements may have used any of our builds. Put on one zero, their energies agreed within 0.13 meV per atom in nine of ten, but about one magnetic run in fifty ended in another state."}, "notes": ["A learned potential took the relaxation's first steps, and DFT finished it. No distortion of lower symmetry was looked for, except any that an order of spins or orbitals brings, so the crystal may be unstable against one.", "The hull is built from a list of measured and predicted phases of these elements, in the same method. Most of those were relaxed by a learned potential and then loosely by DFT, which in a few left the potential's cell as it was.", "The energies of the metals with a U, and of O₂, F₂ and Cl₂, each have a shift that is fitted to measured formation enthalpies.", "In our tests on fluorides of Cr and Co, the method favoured the metal's higher valence by about 0.2 eV per metal atom, which bears on the energy above the hull.", "A label such as F1 counts that element's sites, in the structure's order.", "The formation energy is relative to fcc Sr (ferromagnetic in r²SCAN, unlike the real metal; the moments lower that metal by about 8 meV per Sr atom), Ni's fitted energy and F₂'s fitted energy.", "In our tests on five chlorides and bromides, the gap in r²SCAN with a U was up to 1.5 eV too narrow. We have tested no fluoride, whose gap may be several eV too narrow.", "r²SCAN+U can choose the wrong magnetic order, or give one to a crystal that really has none."], "values": {"formation_energy_eV_per_atom": -3.261, "energy_above_hull_meV_per_atom": 20, "band_gap_eV": 5.21, "gap_is_direct": true, "least_direct_gap_eV": 5.21, "density_g_per_cm3": 4.53, "volume_Å3_per_atom": 13.6, "magnetic_order": "antiferromagnetic", "kind_of_order_is_decided_in_this_method": true, "net_moment_μB_per_formula_unit": 0.0, "dimensions_of_bonding": 3, "is_polar": false, "nearest_neighbours_Å": {"Ni–F": 1.98, "Sr–F": 2.39}, "neighbours": {"Sr": "8 F (7 at 2.39 to 2.61 and 1 at 2.96 Å) [1 more F at 3.22 Å]", "Ni": "6 F at 1.98 to 2.04 Å [NiF₆ octahedron, angles 78 to 98°]", "F1": "1 Ni at 2.02 Å and 3 Sr (1 at 2.44, 1 at 2.48 and 1 at 2.61 Å)", "F2": "1 Ni at 1.98 Å and 3 Sr (1 at 2.39, 1 at 2.49 and 1 at 2.96 Å)", "F3": "2 Ni at 2.03 and 2.04 Å (156° apart) and 1 Sr at 2.49 Å", "F4": "2 Ni at 1.98 and 2.03 Å (140° apart) and 1 Sr at 2.58 Å"}, "shortest_distances_of_other_pairs_Å": {"Sr–Ni": 3.46, "Ni–Ni": 3.77, "Sr–Sr": 3.98}, "lowest_mixture_of_other_formulas": [{"formula": "NiF2", "space_group": "P4_2/mnm", "share_of_atoms": 0.5, "formation_energy_eV_per_atom": -2.309, "structure_is_from": "the Materials Project"}, {"formula": "SrF2", "space_group": "Fm-3m", "share_of_atoms": 0.5, "formation_energy_eV_per_atom": -4.254, "structure_is_from": "the Materials Project"}], "energy_above_that_mixture_meV_per_atom": 20}, "structure": {"cell": {"a": 7.529, "b": 5.588, "c": 7.938, "beta": 102.33}, "sites": [["Sr", "4e", 0.1824, 0.2285, 0.4104], ["Ni", "4e", 0.3289, 0.7256, 0.2029], ["F", "4e", 0.1066, 0.5148, 0.1664], ["F", "4e", 0.1626, -0.0002, 0.1384], ["F", "4e", 0.3287, 0.6735, 0.9501], ["F", "4e", 0.4393, 0.0981, 0.7772]], "relaxed_in": "r²SCAN+U (U = 2.4 eV on Ni)", "before_relaxation": {"source": "a calculated one from the Alexandria database", "space_group": "P2_1/c", "cell": {"a": 7.663, "b": 5.66, "c": 7.976, "beta": 101.33}, "sites": [["Sr", "4e", 0.1784, 0.2261, 0.4059], ["Ni", "4e", 0.3326, 0.7266, 0.2016], ["F", "4e", 0.1091, 0.518, 0.1675], ["F", "4e", 0.1679, 0.0005, 0.1345], ["F", "4e", 0.3298, 0.6645, 0.9481], ["F", "4e", 0.439, 0.0952, 0.7843]]}}, "notes_on_the_results": {"notes": ["Through its 8 F, Sr shares edges with 6 Sr and 4 Ni, and corners with 2 Ni. Through its 6 F, Ni shares edges with 4 Sr, and corners with 2 Sr and 4 Ni (Ni–F–Ni 140 to 156°).", "Another structure of this formula, one from the Materials Project in space group Cmc2_1, lies 6 meV per atom below the crystal. That structure has a formation energy of −3.267 eV per atom and 13.4 Å³ per atom, and is listed with 12 atoms in its primitive cell. On its own mesh of k-points, that structure's gap is 5.2 eV in r²SCAN+U (a full calculation may find another magnetic order, and a gap that differs by about 1 eV).", "Occupations of the d shells' natural orbitals, out of 1 for each spin, with U = 2.4 eV on Ni: Ni, majority 1.00 × 5 and minority 1.00 × 3, 0.11, 0.10.", "The band gap is direct, at a point near k = (0.17, 0, 0.05). The valence bands are as high at the zone-boundary point k = (0, 0, 0.5), to within 0.01 eV. The conduction bands are as low at Γ, to within 0.01 eV. Here k is in the reciprocal axes of the conventional cell."]}, "run_times": {"relaxation_and_ground_state": ["The learned potential PET-OMat, first guess at the structure, which DFT may not use (24 atoms): 11 s on 4 vCPUs (AMD EPYC).", "r²SCAN+U single point, 6 runs (24 atoms): from 13 s (24 k-points, light settings) to 42 s (32 k-points, spin-polarised) on 4 vCPUs (AMD EPYC), summing to 2.6 min.", "r²SCAN+U single point, 13 runs (spin-polarised): from 9 s (24 atoms, 24 k-points, light settings) to 30 s (24 atoms, 120 k-points) on 16 vCPUs (AMD EPYC), summing to 3.4 min.", "r²SCAN+U relaxation (24 atoms, 32 k-points, spin-polarised, 6 steps): 18 s on 16 vCPUs (AMD EPYC).", "r²SCAN+U single point with band energies, 2 runs (24 atoms, 120 k-points, spin-polarised): 37 s (bands at 23 k-points) and 57 s (bands at 134 k-points) on 16 vCPUs (AMD EPYC).", "Together these used 95 vCPU-minutes."]}}